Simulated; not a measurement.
{"formula": "BiNi2InO6", "space_group": "R3", "property": "magnetic ground state among collinear orders", "method": {"name": "r²SCAN+U (U = 2.4 eV on Ni)", "program": "dft", "known_error": "On oxides and halides with a U in our tests, it told rightly whether a magnet has a net moment or is an antiferromagnet in 158 of 184, missed measured ordered moments by 0.3 μB on average, and gave an order to 10 of 11 that really have none. Its competing phases and elements may have used one too. Put on one zero, their energies agreed within 0.13 meV per atom in nine of ten, but about one magnetic run in fifty ended in another state."}, "notes": ["The moments are spins alone, and a site's is that within a sphere whose radius is about 0.4 of its atom's shortest bond.", "A label such as Ni1 counts that element's sites, in the structure's order.", "The values with spin–orbit coupling rest on a further run, with no atom moved and the spins started along c. All the others leave it out.", "In our tests on oxides of divalent Mn or Ni, the gap in r²SCAN with a U was mostly too narrow, by up to 1.8 eV."], "caution": "Some of these results are doubtful; see the notes after them.", "structure": {"cell": {"a": 5.318, "c": 14.183}, "sites": [["Bi", "3a", 0, 0, 0], ["Ni", "3a", 0, 0, 0.2054], ["Ni", "3a", 0, 0, 0.7039], ["In", "3a", 0, 0, 0.494], ["O", "9b", 0.0382, 0.3579, 0.2731], ["O", "9b", 0.0477, 0.688, 0.7716]], "relaxed_in": "r²SCAN+U (U = 2.4 eV on Ni)", "starting_structure": "a calculated one from the Alexandria database"}, "values": {"magnetic_order": "ferrimagnetic", "kind_of_order_is_decided_in_this_method": true, "net_moment_μB_per_formula_unit": 0.0, "site_moments_μB": {"Ni1": 1.67, "Ni2": -1.67}, "with_spin_orbit": {"sizes_of_spin_moments_μB": {"Ni": 1.67}}, "without_it_on_the_same_k_points": {"sizes_of_spin_moments_μB": {"Ni": 1.67}}, "list_of_orders": [{"order": "the ground state's order (spins opposed in all of the Ni1–Ni2 pairs at 3.87 Å and all at 3.89 Å)", "energy_meV_per_magnetic_atom": -33}, {"order": "spins opposed in 2/3 of the Ni1–Ni2 pairs at 3.87 Å and 2/3 at 3.89 Å", "energy_meV_per_magnetic_atom": -22}, {"order": "spins opposed in none of the Ni1–Ni2 pairs at 3.87 Å and all at 3.89 Å", "energy_meV_per_magnetic_atom": -18.1}, {"order": "spins opposed in 1/3 of the Ni1–Ni2 pairs at 3.87 Å and 2/3 at 3.89 Å", "energy_meV_per_magnetic_atom": -17.4}, {"order": "parallel spins", "energy_meV_per_magnetic_atom": 0}]}, "ground_state": {"method": "r²SCAN+U", "program": "dft", "energy_above_hull_meV_per_atom": 0}, "notes_on_the_results": {"notes": ["By their coarse meshes of k-points, the list's energies can be several meV off.", "Its opposed Ni moments are equal, as in an antiferromagnet, and it counts as ferrimagnetic only because no symmetry relates their sites. Spins are opposed in all of the Ni1–Ni2 pairs at 3.86 Å and in all at 3.89 Å.", "This is the lowest state found from nine collinear starts. The list's distances and energies, per Ni, are from rougher runs with fewer k-points, on the structure relaxed from parallel spins. With the two compared states relaxed and with the full k-points, this state lies 35 meV per Ni below parallel spins. The list leaves out further states, from −16.4 up."]}}